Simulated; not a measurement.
{"formula": "Li2FeO3", "space_group": "C2/m", "property": "band gap", "method": {"name": "HSE06, without phonons or spin–orbit coupling", "program": "dft", "known_error": "In our tests on 44 magnetic insulators of 3d metals, HSE06 missed the measured gap, mostly an edge of absorption, by 0.7 eV on average, and was usually too wide."}, "notes": ["Whether the gap is direct is judged in the zone of the magnetic cell, which is twice as large as the crystal's primitive cell and folds its bands.", "The remaining notes are on the crystal's structure and ground state.", "r²SCAN+U can choose the wrong magnetic order, or give one to a crystal that really has none."], "structure": {"cell": {"a": 5.202, "b": 8.362, "c": 5.172, "beta": 113.7}, "sites": [["Li", "2a", 0, 0, 0], ["Li", "2d", 0, 0.5, 0.5], ["Li", "4g", 0, 0.3351, 0], ["Fe", "4h", 0, 0.1708, 0.5], ["O", "4i", 0.2091, 0, 0.7317], ["O", "8j", 0.239, 0.3207, 0.7277]], "relaxed_in": "r²SCAN+U (U = 2.5 eV on Fe)", "starting_structure": "a calculated one from the Materials Project"}, "values": {"band_gap_eV": 2.26, "gap_type": "indirect", "least_direct_gap_eV": 2.3, "sizes_of_the_largest_moments_within_atomic_spheres_μB": {"Fe": 3.24}}, "ground_state": {"method": "r²SCAN+U", "program": "dft", "energy_above_hull_meV_per_atom": 1, "band_gap_eV": 1.11, "magnetic_order": "antiferromagnetic"}, "run_times": {"this_property": ["HSE06 single point with band energies (24 atoms, 32 k-points, bands at 6 k-points, spin-polarised): 28 s on 16 vCPUs (Intel Xeon)."]}}